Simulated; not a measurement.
{"formula": "RbNdF4", "space_group": "Pnma", "property": "band gap", "method": {"name": "HSE06, without phonons or spin–orbit coupling", "program": "our DFT code"}, "notes": ["HSE06's band edges were sought on its k-mesh, at points where the ground state's bands lie at or near their edges, and where its own levels pointed to a narrower gap. So a place that symmetry doesn't fix is usually taken from those bands, and is only rough.", "Real 4f levels can lie within the gap, and absorb light below it.", "Coordinates of k are in the reciprocal axes of the conventional cell.", "The remaining notes are on the crystal's structure and ground state.", "Nd is calculated as trivalent, with its 4f electrons held in the core, so their moment and levels are left out. Its PAW file is pslibrary's, regenerated with an added f projector that was set by agreement with VASP."], "structure": {"cell": {"a": 6.357, "b": 3.759, "c": 16.095}, "sites": [["Rb", "4c", 0.2239, 0.25, 0.2014], ["Nd", "4c", 0.2519, 0.25, 0.9432], ["F", "4c", 0.0003, 0.25, 0.0553], ["F", "4c", 0.098, 0.25, 0.8141], ["F", "4c", 0.1087, 0.25, 0.3718], ["F", "4c", 0.1335, 0.25, 0.5366]], "relaxed_in": "r²SCAN", "starting_structure": "a calculated one from the Materials Project"}, "values": {"band_gap_eV": 9.14, "gap_type": "indirect", "valence_top_at": "near k = (0.37, 0.45, 0.08)", "conduction_bottom_at": "Γ", "least_direct_gap_eV": 9.25, "least_direct_gap_at": "Γ"}, "ground_state": {"method": "r²SCAN", "program": "our DFT code", "energy_above_hull_meV_per_atom": 0, "band_gap_eV": 7.82, "magnetic_order_without_4f_moments": "none"}, "notes_on_the_results": {"on_the_method": {"known_error": "In our tests on 19 halides to which it gave over 6 eV, HSE06 was 2 eV narrower than the measured gap on average."}}, "run_times": {"this_property": ["Our DFT code, HSE06 single point with band energies (24 atoms, 18 k-points, bands at 8 k-points): 4.4 min on 16 vCPUs (Intel Xeon)."]}}